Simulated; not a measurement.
{"formula": "Li4FeWTe2O12", "space_group": "P1", "property": "effective masses", "method": {"name": "r²SCAN+U without spin–orbit coupling or phonons, as the bare bands' conductivity masses, averaged over each edge's carriers at 300 K", "program": "The DFT code and BoltzTraP2 26.3.1"}, "notes": ["A carrier's mass is the harmonic mean over directions.", "The distance to the next band is the least at one k-point, among the states within 0.1 eV of the edge.", "Spin–orbit coupling on its heavy atoms can change the masses markedly.", "The moments are held in their order, which a real crystal may have lost at 300 K. Another order, even of nearly the same energy, can halve or double a heavy mass.", "The calculated cell is nearly 4 copies of a smaller one. That folds the bands, so the next band can be the same one, brought from another wavevector.", "These masses can depend strongly on the U, and with the same U two codes differed by a quarter in one of our tests. Real carriers in such a crystal may hop as small polarons, which are left out.", "The remaining notes are on the crystal's structure and ground state.", "The gap in r²SCAN+U may be too narrow, but a U on Mo or W can also open a gap in a crystal that is really a metal.", "The magnetic orders were compared without spin–orbit coupling, which is strong on W, and can change which is lowest.", "r²SCAN+U can choose the wrong magnetic order, or give one to a crystal that really has none."], "caution": "Some of these results are doubtful; see the notes after them.", "values": {"electron_mass_mₑ": 1.6, "electron_masses_by_direction_mₑ": {"at 20° from [110]": 1.1, "at 17° from c": 1.3, "at 9° from [1−10]": 4.6}, "electron_density_of_states_mass_mₑ": 1.6, "effective_density_of_conduction_states_at_300_K_per_cm3": 5.1e+19, "distance_to_the_next_conduction_band_of_its_spin_eV": 0.18, "hole_mass_mₑ": 5.7, "hole_masses_by_direction_mₑ": {"at 13° from [1−10]": 2.6, "at 15° from [110]": 9.6, "at 9° from the normal to the ab plane": 31}, "hole_density_of_states_mass_mₑ": 5.7, "effective_density_of_valence_states_at_300_K_per_cm3": 3.5e+20, "distance_to_the_next_valence_band_of_its_spin_eV": 1.54}, "structure": {"cell": {"a": 5.089, "b": 5.376, "c": 7.392, "alpha": 85.28, "beta": 89.96, "gamma": 89.69}, "sites": [["Li", "1a", 0, 0, 0], ["Li", "1a", 0.0051, 0.0257, 0.5337], ["Li", "1a", 0.5009, 0.3673, 0.9458], ["Li", "1a", 0.5087, 0.4736, 0.521], ["Fe", "1a", 0.0039, 0.4408, 0.7284], ["W", "1a", 0.5055, 0.916, 0.233], ["Te", "1a", 0.0053, 0.4232, 0.2273], ["Te", "1a", 0.5001, 0.9195, 0.731], ["O", "1a", 0.1271, 0.4015, 0.9857], ["O", "1a", 0.1825, 0.0997, 0.2922], ["O", "1a", 0.2017, 0.7427, 0.6564], ["O", "1a", 0.3152, 0.2219, 0.6671], ["O", "1a", 0.3258, 0.5949, 0.2868], ["O", "1a", 0.3775, 0.923, 0.9814], ["O", "1a", 0.6312, 0.9163, 0.4756], ["O", "1a", 0.6702, 0.6061, 0.7792], ["O", "1a", 0.6984, 0.2302, 0.1605], ["O", "1a", 0.8044, 0.0996, 0.7849], ["O", "1a", 0.8254, 0.7347, 0.1575], ["O", "1a", 0.8797, 0.4058, 0.4686]], "relaxed_in": "r²SCAN+U (U = 2.5 eV on Fe and 3 eV on W)", "starting_structure": "a calculated one from the Alexandria database"}, "ground_state": {"method": "r²SCAN+U", "program": "dft", "energy_above_hull_meV_per_atom": 66, "magnetic_order": "antiferromagnetic"}, "notes_on_the_results": {"notes": ["The remaining notes are on the crystal's structure and ground state.", "Against the structure on which the magnetic orders were first compared, the lowest one's relaxation shifts atoms by up to 0.08 Å."], "on_the_method": {"known_error": "We have no test on magnets or on bands as narrow as its holes', whose masses depend strongly on the functional and the U, and whose real carriers often hop as small polarons."}}, "run_times": {"this_property": ["r²SCAN+U single point with band energies, 5 runs (40 atoms, 108 k-points, spin-polarised): from 3.0 min (bands at 68 k-points) to 11 min (bands at 291 k-points) on 16 vCPUs, summing to 34 min.", "BoltzTraP2, band interpolation and Boltzmann transport (40 atoms, 8 bands, 531 irreducible k-points): 10 s on 4 vCPUs (AMD EPYC).", "Together these used 9.0 vCPU-hours."]}}